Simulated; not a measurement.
{"step": "Al(CH3)I2* → Al(CH3)I* + I*", "face": "D0₂₃-ZrAl₃(110)", "about": "Part of a network of reactions for the thermal atomic layer deposition of ZrAl3 on itself. The slab was cut from the crystal at rev-vdW-DF2's lattice (a = 4.007, c = 17.296 Å), and is 8.6 Å thick, with its lowest 57% of atoms held and Al outermost. In rev-vdW-DF2 it had the lowest surface energy of 26 endings of 5 low-index faces that aren't polar, each in its smallest cell, at chemical potentials midway between those of the film's equilibria with its two neighbouring solids. In rev-vdW-DF2's tests of this slab with Cl, CO and an adatom, a finer k-mesh than the energies' moved an energy of adsorption by up to 0.03 eV (1.9%), a wider cell (where the site was the same) by 0.01 eV (0.7%), and more held layers by 0.05 eV (3.6%), where the percentages are of those energies' mean size. The film is taken to be this form of the crystal, though it may grow in another, or be amorphous.", "method": "Plane-wave PAW DFT in our DFT code. rev-vdW-DF2 made the structures and vibrations, from starts that learned potentials proposed, and r²SCAN+rVV10, optB88-vdW and RPBE are single points on those structures. optB88-vdW is close kin to rev-vdW-DF2, so their agreement shows little, and RPBE has no dispersion, so it binds large fragments too weakly. A star marks what is adsorbed. Each fragment is alone in its cell on a clean face, where a film that grows is crowded and rough. Energies are electronic, with no zero-point energy unless they say so. The slab is Al66Zr18, with its lowest 48 atoms held, in a cell of 1.47 nm² by 25 Å, with a dipole correction. Its k-mesh is 2×2 shifted for structures and 3×3 shifted for energies, which are extrapolated from a Gaussian smearing of 0.2 eV. Each energy had a search for lower electronic states. rev-vdW-DF2's also tested for a magnet, and the other methods have spin only where it found one. Wavenumbers are with the slab held still, so by the reduced mass the stretch of a bond to one of its atoms is too low, by up to about half where that atom is much the lighter. Reactants and products are each at their lowest found, and apart, from runs that aren't among those timed here. Free molecules and solids were relaxed in rev-vdW-DF2 too, in cells and meshes of their own, and each method has one cutoff for them and the slab. Atoms count as bonded within 1.22 times the sum of their covalent radii plus 0.1 Å, and hollows of different stacking aren't told apart.", "search": "The learned potential PET-MAD began 18 scans and 40 guesses with the bonds half made, and refined the lowest, which it also tried at 24 other places. Another learned potential climbed from 32 copies of the lowest tops. DFT tried 2 of the lowest paths, and a lower one may exist. Moves between sites and conformers are taken to be faster than the step. One calculator jumped between all these structures, which is the likely cause of any warning on its trajectory's energy.", "known_errors": ["Against 15 barriers of small molecules on Ru, Rh, Ir and NiAl, derived from measurements (three are those of functionals that match molecular beams, one of them RPBE), the mean absolute error was 0.41 eV (46% of the mean size) in rev-vdW-DF2, 0.50 (55%) in r²SCAN+rVV10, 0.35 (39%) in optB88-vdW and 0.16 (18%) in RPBE. On average rev-vdW-DF2 put the 7 from the gas 0.56 eV (77%) too low, the 5 splittings on the surface 0.29 eV (31%) too low and the 3 recombinations 0.28 eV (22%) too high. In rev-vdW-DF2, 29 differences between them of over 0.2 eV (0.87 on average) were 58% off, and 86% had the right sign. So rev-vdW-DF2 missed our pass mark (0.2 eV and 25%, with differences under 50% off and 85% right in sign). RPBE met it. Trends between faces are barely tested. No measured case had a halogen, a precursor or a large ligand, or was on Mo or a silicide.", "In all 26 whole reactions that were checked against tabulated enthalpies (of metal halides, carbonyls and RuO₄), all four methods put the way from the gaseous precursor to the film too far uphill, by a mean 1.6 to 1.9 eV a molecule (47% to 57% of the mean size). Their spread doesn't show this error, and how it's shared among the steps is unknown.", "A random 162 steps were searched again on PET-MAD alone, about three times as hard and from another seed. In rev-vdW-DF2 its top was over 0.1 eV lower (about 14% of a typical barrier) in 24, and that much higher in 11. Only 10 of the lower ones were converged saddles that lead to the products, and those were at most 0.5 eV lower.", "As a test of the program alone, VASP made r²SCAN+rVV10 single points on the same structures for 1099 steps of smaller fragments without spin. Its barriers differed from our DFT code's by a mean 0.004 eV (0.6% of their mean size), and by at most 0.03."], "outcome": "On the lowest proposed path DFT found no saddle, and its start relaxed straight to the products. The top is no stationary point: DFT relaxed it with its reacting coordinates held where PET-MAD's path was highest, and with springs on any other bond within the adsorbate that was about to part.", "reaction_energy_eV": {"rev-vdW-DF2": -0.31, "r²SCAN+rVV10": -0.32, "optB88-vdW": -0.29, "RPBE": -0.42, "range": "0.13 eV, 39% of their mean size (0.03 eV without RPBE)", "signs": "agree"}, "in_rev-vdW-DF2": {"apart": {"Al(CH3)I2*": "Al to 3 Al and 1 Zr; I to 1 Al (×2)", "Al(CH3)I*": "Al to 4 Al and 1 Zr; I to 1 Al", "I*": "I to 2 Al"}, "along_the_path": {"top": {"eV_against_the_top_on_the_structures_mesh": 0.0, "parting_Al1–I7_Å": 3.04, "bonded": "Al to 3 Al and 1 Zr; I to 1 Al; I to 2 Al"}, "after": {"eV_against_the_top_on_the_structures_mesh": -0.17, "parting_Al1–I7_Å": 4.08, "bonded": "Al to 4 Al and 1 Zr; I to 1 Al; I to 2 Al"}}, "at_the_top": {"bonds_to_the_slab_Å": {"Al1–Zr(s)": [2.88], "Al1–Al(s)": [2.88, 3.03, 3.09], "I6–Al(s)": [2.76], "I7–Al(s)": [2.71, 3.2]}, "own_bonds_Å": {"Al1–C2": 1.98, "C2–H3": 1.1, "C2–H4": 1.1, "C2–H5": 1.1, "Al1–I6": 2.81, "Al1–I7": 3.04}, "bader_charge_e": -1.03, "bader_charges_e": {"Al1": 1.1, "C2": -0.71, "H3": 0.01, "H4": -0.0, "H5": -0.02, "I6": -0.73, "I7": -0.69}, "work_function_eV": {"clean": 4.21, "with_it": 4.42}, "d_band_centre_of_the_bonded_atoms_when_clean_eV": 1.24, "largest_move_of_a_slab_atom_Å": 0.14, "wavenumbers_cm-1": "15i 20 34 55 66 87 96 110 133 149 168 219 590 629 644 1166 1381 1387 2920 2987 3016", "structure_Å": "Al1 0.00 0.00 1.42; C2 -0.58 -1.15 2.92; H3 -0.29 -0.72 3.89; H4 -1.68 -1.25 2.90; H5 -0.16 -2.17 2.88; I6 -0.72 2.46 2.57; I7 2.83 0.30 2.49; Zr(s) -0.05 -0.15 -1.45; Al(s) 2.41 -0.68 0.00; Al(s) 0.46 -2.69 -0.04; Al(s) -0.64 2.49 -0.18; Al(s) 4.43 1.47 -0.03"}}, "notes": ["Another path has a saddle in rev-vdW-DF2, at +0.25 eV from this top.", "No barrier was sought between the gas and its adsorbed state.", "In rev-vdW-DF2, r²SCAN+rVV10, optB88-vdW, RPBE the top lies below the reactants or the products, so the barrier is at least the rise to the higher of those."], "run_times": ["a search for a fragment's poses with the learned potential PET-MAD (91 atoms): 891 s on 16 vCPUs (Intel Xeon).", "a search for a step's saddles with the learned potential PET-MAD (91 atoms): 702 s on 16 vCPUs (AMD EPYC).", "rev-vdW-DF2 search for a saddle and its ends in our DFT code, with the learned potential PET-MAD choosing the steps, 2 runs (91 atoms): 236 to 535 s each on 16 vCPUs (AMD EPYC, Intel Xeon).", "rev-vdW-DF2 relaxation of a slab in our DFT code (84 atoms): 34 s on 16 vCPUs (Intel Xeon).", "rev-vdW-DF2 single point on a slab in our DFT code, with a search for lower electronic states, 3 runs (84 to 91 atoms): 63 to 855 s each on 16 vCPUs (AMD EPYC, Intel Xeon).", "r²SCAN+rVV10 single point on a slab in our DFT code, with a search for lower electronic states, 2 runs (84 to 91 atoms): 99 to 169 s each on 16 vCPUs (AMD EPYC).", "optB88-vdW single point on a slab in our DFT code, with a search for lower electronic states, 2 runs (84 to 91 atoms): 33 to 56 s each on 16 vCPUs (AMD EPYC).", "RPBE single point on a slab in our DFT code, with a search for lower electronic states, 2 runs (84 to 91 atoms): 31 to 43 s each on 16 vCPUs (AMD EPYC).", "searches for saddles and their ends with a learned potential, and not DFT (91 atoms): 6 s on one shared H100.", "rev-vdW-DF2 force constants of an adsorbate by finite differences in our DFT code, 2 runs (91 atoms): 207 to 505 s each on 16 vCPUs (AMD EPYC)."]}